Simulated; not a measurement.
{"formula": "PbFeO4", "space_group": "P2/c", "property": "effective masses", "method": {"name": "r²SCAN+U without spin–orbit coupling or phonons, as the bare bands' conductivity masses, averaged over each edge's carriers at 300 K", "program": "The DFT code and BoltzTraP2 26.3.1"}, "notes": ["A carrier's mass is the harmonic mean over directions.", "The distance to the next band is the least at one k-point, among the states within 0.1 eV of the edge.", "The masses are averaged over magnetic domains.", "The moments are held in their order, which a real crystal may have lost at 300 K. Another order, even of nearly the same energy, can halve or double a heavy mass.", "These masses can depend strongly on the U, and with the same U two codes differed by a quarter in one of our tests. Real carriers in such a crystal may hop as small polarons, which are left out.", "The remaining notes are on the crystal's structure and ground state.", "In our tests on oxides, the gap in r²SCAN with a U missed measured ones by 0.5 eV on average, and was about as often too wide as too narrow.", "r²SCAN+U can choose the wrong magnetic order, or give one to a crystal that really has none."], "caution": "Some of these results are doubtful; see the notes after them.", "values": {"electron_mass_mₑ": 1.7, "electron_masses_by_direction_mₑ": {"at 10° from [101]": 1.3, "along b": 1.5, "at 16° from [10−1]": 2.9}, "electron_density_of_states_mass_mₑ": 1.9, "effective_density_of_conduction_states_at_300_K_per_cm3": 6.5e+19, "distance_to_the_next_conduction_band_of_its_spin_eV": 0.46, "hole_mass_mₑ": 4.3, "hole_masses_by_direction_mₑ": {"at 13° from [10−1]": 2.5, "at 19° from [101]": 5.7, "along b": 9.0}, "hole_density_of_states_mass_mₑ": 7.0, "effective_density_of_valence_states_at_300_K_per_cm3": 4.6e+20, "distance_to_the_next_valence_band_of_its_spin_eV": 0.17}, "structure": {"cell": {"a": 4.767, "b": 5.547, "c": 5.28, "beta": 97.31}, "sites": [["Pb", "2e", 0, 0.1993, 0.25], ["Fe", "2f", 0.5, 0.6533, 0.25], ["O", "4g", 0.2493, 0.1151, 0.6063], ["O", "4g", 0.2832, 0.4159, 0.06]], "relaxed_in": "r²SCAN+U (U = 2.5 eV on Fe)", "starting_structure": "a calculated one, made by putting other elements into a structure from the Materials Project or the Crystallography Open Database and relaxing it with the learned potential PET-OMat"}, "ground_state": {"method": "r²SCAN+U", "program": "dft", "energy_above_hull_meV_per_atom": 117, "magnetic_order": "antiferromagnetic"}, "notes_on_the_results": {"notes": ["HSE06 puts a band edge in another valley, so the masses may differ from these.", "The gap of these bands, 0.53 eV, is well under HSE06's, 1.33, but HSE06 can overstate the gaps of such compounds, so either may be the nearer.", "The real crystal may be a metal, without these band edges.", "The magnetic cell is twice as large as the crystal's primitive cell. That folds the bands, so the next band can be the same one, brought from another wavevector.", "The remaining notes are on the crystal's structure and ground state.", "In its magnetic order, a distortion strains the crystal by up to 0.4% and shifts atoms by up to 0.01 Å, which is averaged out in the structure that is given."], "on_the_method": {"known_error": "We have no test on magnets or on bands as narrow as its holes', whose masses depend strongly on the functional and the U, and whose real carriers often hop as small polarons."}}, "run_times": {"this_property": ["r²SCAN+U single point with band energies, 6 runs (24 atoms, 144 k-points, spin-polarised): from 15 s (bands at 1 k-point) to 2.2 min (bands at 320 k-points) on 16 vCPUs, summing to 7.3 min.", "BoltzTraP2, band interpolation and Boltzmann transport (24 atoms, 10 bands, 407 irreducible k-points): 10 s on 4 vCPUs (AMD EPYC).", "Together these used 2.0 vCPU-hours."]}}